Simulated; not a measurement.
{"material": "an amorphous solid of 80.0% TeO₂, 15.0% Li₂O, 5.0% Nb₂O₅ by moles", "nominal_atomic_percent": {"Li": 9.38, "Nb": 3.12, "O": 62.5, "Te": 25.0}, "how_its_cells_were_made": "The learned potential PET-MAD-S 1.6 cooled 6 melts of about 97 atoms (starting temperature 3300 to 3600 K) at 90 to 98 K/ps, with its pressure corrected to DFT's, to 45% of their starting temperature, and then to 300 K in a few ps. VASP, in r²SCAN+rVV10 without spin, then relaxed each glass's atoms and volume at 0 K. Springs kept the hot anions from pairing. So fast a quench leaves more disorder than a real glass has, and the composition may really crystallise or unmix.", "cell": "Number 3 of 6. One cell's values scatter about the glass's.", "atoms_in_the_cell": {"Li": 9, "Nb": 3, "O": 60, "Te": 24}, "structure": {"method": "A learned potential's quench, last relaxed in r²SCAN+rVV10 by our DFT code.", "cubic_cell_side_angstrom": 11.276, "positions_angstrom": {"Li": [[9.9, 9.99, 9.04], [7.32, 4.43, 1.24], [10.98, 6.91, 8.54], [7.66, 2.75, 6.59], [3.13, 6.61, 6.16], [7.74, 1.07, 0.8], [10.19, 11.15, 6.59], [3.36, 4.41, 1.2], [8.14, 0.83, 8.71]], "Nb": [[2.66, 5.75, 9.49], [10.08, 4.64, 5.93], [0.12, 1.03, 0.8]], "O": [[9.67, 3.26, 7.14], [10.0, 6.11, 10.0], [1.37, 6.56, 10.87], [7.24, 0.95, 6.94], [0.33, 0.88, 3.07], [9.67, 0.7, 0.78], [4.35, 2.97, 2.19], [1.63, 4.64, 2.05], [7.13, 1.13, 10.32], [2.77, 0.55, 7.23], [8.62, 8.48, 3.27], [10.68, 6.84, 1.81], [4.47, 10.0, 8.7], [5.08, 8.53, 2.3], [2.66, 1.14, 4.61], [8.91, 4.47, 2.32], [0.94, 4.58, 9.41], [5.39, 1.41, 3.96], [3.0, 4.96, 5.03], [7.21, 7.79, 0.66], [3.38, 7.59, 4.39], [1.11, 10.64, 0.84], [4.79, 1.46, 8.67], [11.08, 9.5, 2.88], [4.48, 7.85, 6.87], [0.33, 10.72, 5.48], [7.06, 3.18, 8.54], [3.18, 4.91, 7.75], [4.0, 10.16, 4.49], [6.32, 5.75, 2.21], [0.57, 4.65, 6.24], [7.72, 2.85, 4.5], [0.75, 7.75, 5.44], [8.73, 10.43, 5.48], [11.06, 2.84, 1.7], [4.34, 2.82, 6.02], [7.94, 4.86, 6.2], [6.98, 2.67, 2.05], [9.83, 6.23, 4.4], [10.06, 0.73, 8.36], [4.53, 1.01, 0.17], [7.51, 7.67, 6.01], [1.66, 9.98, 8.93], [8.17, 10.01, 8.22], [7.46, 10.5, 1.47], [6.55, 10.21, 3.96], [1.64, 7.22, 8.11], [6.27, 6.21, 8.1], [3.55, 4.75, 10.63], [10.9, 8.92, 7.55], [10.36, 3.47, 4.32], [2.02, 8.22, 1.98], [0.5, 1.67, 10.34], [9.34, 9.34, 10.86], [9.68, 3.24, 9.78], [7.47, 4.66, 10.78], [10.04, 6.41, 6.95], [3.72, 6.08, 2.16], [2.14, 1.97, 1.5], [3.98, 7.24, 9.58]], "Te": [[3.89, 1.12, 1.87], [9.02, 2.74, 3.09], [9.03, 6.56, 2.68], [8.32, 10.33, 3.38], [7.53, 9.49, 11.12], [0.37, 8.83, 1.19], [8.3, 4.6, 9.17], [5.83, 2.4, 9.94], [1.2, 3.06, 2.95], [3.2, 0.08, 9.03], [5.88, 3.18, 3.55], [5.36, 6.95, 1.2], [1.57, 8.92, 7.31], [2.24, 6.64, 3.19], [4.21, 0.87, 5.7], [5.28, 8.07, 8.52], [6.55, 6.12, 6.2], [1.26, 10.73, 3.92], [2.58, 3.74, 6.36], [0.0, 5.21, 11.0], [7.21, 10.41, 6.69], [5.09, 8.7, 4.25], [10.97, 2.32, 8.63], [10.19, 7.93, 5.8]]}}, "density": {"method": "The volume that VASP's r²SCAN+rVV10 gave after the learned potential's quench.", "known_error": "It was 4% from the measured density (root mean square) in 45 oxide glasses and dense films.", "g_per_cm3": 5.05}, "thermal_conductivity": {"method": "Calculated by the harmonic theory of Allen and Feldman, in r²SCAN+rVV10 without spin, by our plane-wave PAW DFT code. That relaxed the cell's atoms again at its volume, to 0.003 eV/Å, and found its force constants by perturbation theory, at 500 eV and Γ. They were interpolated to 4×4×4 wavevectors, with the long-ranged forces of the Born charges. A mode's diffusivity sums its couplings to the others by the heat flux, and we gave that sum's delta function a Gaussian's standard deviation of 1 meV, which is four spacings of the lower half of the modes. The modes have Bose–Einstein statistics, and the structure is frozen at every temperature. Anharmonicity, the long free paths of sound waves, any electrons' heat and a film's interfaces are left out.", "known_error": "It usually reads low, and it failed its check on films. For about 55 bulk oxide glasses at room temperature, it gave a median 0.8 of the measured value, and 0.65 to 1.1 for eight in ten. About a quarter of those were measured as diffusivities, which we multiplied by our own heat capacities. For 19 oxide and nitride films the median was 0.8 too, but that range was 0.5 to 1.6, and it predicted the changes between one laboratory's films no better than assuming none. In–Zn and In–Ga–Zn oxides read 0.45 to 0.75, and no oxide of Hf or Zr could be checked. Other temperatures are nearly unchecked, and the cold values can be much lower still, as Si₃N₄'s was at 100 K.", "at_300_k_w_per_m_k": 0.523, "along_x_y_and_z_at_300_k_w_per_m_k": [0.566, 0.532, 0.47], "by_temperature_w_per_m_k": {"100 K": 0.295, "150 K": 0.383, "200 K": 0.445, "250 K": 0.49, "300 K": 0.523, "400 K": 0.564, "500 K": 0.588, "600 K": 0.602}}, "dielectric_response": {"method": "Perturbation theory in r²SCAN+rVV10 by our DFT code, on a shifted 2×2×2 mesh, with the ions' part from the harmonic modes at Γ. One soft mode can dominate that part in a cell.", "known_error": "These weren't themselves checked against measurements. In 356 oxide cells both constants were a median 2% above those of a method in VASP, whose static constant erred by about 25% against measured oxides. That one was 1.6 to 1.8 times too high for five of nine films with much La or Zr, and only 0.4 to 0.6 of the four highest measured constants, those of Nb₂O₅, SrTa₂O₆, LaLuO₃ and a bismuth borate.", "electronic_dielectric_constant": 4.28, "static_dielectric_constant": 20.7, "mean_born_charges_e": {"Li": 1.18, "Nb": 5.74, "O": -2.13, "Te": 4.18}}, "run_times": ["r²SCAN+rVV10 relaxation, perturbation theory with a field and Allen–Feldman sums in our DFT code (96 atoms): 759 s on 16 vCPUs (AMD EPYC)."]}